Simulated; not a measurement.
{"subject": "Diffusion of Ru as an interstitial along the Σ13 (510)[001] symmetric tilt boundary of TiN (rock salt)", "series": ["Interstitials diffusing along the Σ13 (510)[001] symmetric tilt boundary of TiN (rock salt), in which the moving element changes", "Diffusion of Ru as an interstitial along grain boundaries of TiN (rock salt), in which the boundary changes"], "method": "Plane-wave PAW r²SCAN, at a cutoff of 510 eV, with no spin–orbit coupling, zero-point energy, tunnelling or entropy. The periodic cell has 232 sites and one defect, 8.5 Å from its images. Its size is fixed, as are the atoms at its second boundary, 13.3 Å away. The perfect crystal's cell has 128 sites, and meshes that are about as dense. The perfect crystal's lowest form was also relaxed in r²SCAN in a cell of 432 sites. That changes its lowest energy by -0.20 eV in r²SCAN, and the segregation energies count from there. PBEsol and RPBE take r²SCAN's change. The perfect crystal's barriers are still the smaller cell's. A learned potential proposed the defect's forms and the hops between them, some of several atoms at once, within about 4.5 Å of the boundary. An optimiser of ours then relaxed on r²SCAN's forces the forms that might be lowest, and the forms and saddles of the lowest routes, aiming at 0.03 eV/Å, on 4 k-points and with a Gaussian smearing of 0.25 eV. Those runs had no spin. Hops in which atoms pass from site to site in a ring round the cell were left out. Each relaxed hop was traced from end to end, in steps that move no atom by more than about 1 Å, so a short one may have no points but its ends and its top. No frequencies were calculated. Each energy is a single point on 24 k-points, with a search for lower electronic states, extrapolated from a smearing of 0.15 eV. There the program solves a few k-points and interpolates to the rest, and the search's trials take a coarser mesh. The other methods are such single points on r²SCAN's deciding structures, on 24 k-points, scaled to their own volume of TiN: PBEsol (480 eV, lengths × 0.9931) and RPBE (480 eV, lengths × 1.01). Lengths, charges and moments are r²SCAN's. A route is a chain of hops that carries Ru on without end, at least partly along the named direction, and its migration barrier is its highest point over that defect's lowest form. Each migration barrier counts from the lowest state in its own cell, so where the boundary binds the mover it can have a higher one than the crystal and still carry more.", "known_errors": "In random cases without a gap, a second search, twice as hard and on another potential, changed the easiest direction's value by 0.03 eV on average (2% of the mean value), and by over 0.1 eV in 4 of 32, and the other direction's by 0.02 eV on average (1% of the mean value), and by over 0.1 eV in 3 of 32. In tests, mostly of metals' grain boundaries, a new search in a cell of about twice the area changed the easiest direction's value by 0.15 eV on average (8% of the mean value), and by over 0.1 eV in 7 of 12, and the other direction's by 0.13 eV on average (6% of the mean value), and by over 0.1 eV in 3 of 11. One ordered boundary or interface at 0 K isn't a real one, which is more disordered and has many routes. ", "lab_check": "Too few measurements could be compared to pass or fail our migration barriers in conducting compounds. The mean error of r²SCAN was 1.56 eV for 3 loosely measured activation energies of guests in films of TiN (205% of their size, with all of ours too high). Such measurements disagree widely, and a film may have open gaps between its grains.", "clean_boundary": {"method": "r²SCAN", "crystal": "rock salt", "sigma": 13, "disorientation_deg": 22.62, "energy_J_m2": 2.165, "excess_volume_A": 1.24, "work_of_separation_J_m2": 1.45, "roomiest_hole_radius_A": 2.83, "roomiest_hole_radius_in_the_bulk_A": 1.83, "repeat_in_coincidence_cells": 1, "found_by": "A search of 475 trials on interatomic potentials, ranked by the learned PET-MAD, varied the grains' slide, the boundary's number of atoms and its repeat, at the crystal's composition. r²SCAN relaxed the lowest candidates, and this is the lowest of those that ended soundly, or the simplest that ties with it."}, "doubts": ["Some of these results are doubtful; see the notes after them."], "in_the_perfect_crystal": [{"defect": "Ru as an interstitial", "searched": {"PET-MAD": {"starts": 22, "forms": 2, "paths": 54}, "r²SCAN": {"forms": 1, "paths": 1}}, "forms": [{"form": "A", "Ru": {"neighbours_A": {"N": [1.96, 1.96, 1.96], "Ti": [2.05]}, "next_atom_beyond_those_A": 2.41, "Voronoi_volume_A3": 9.4, "Bader_charge_e": 0.15}, "atoms_between_sites": ["Ru", "Ti"], "host_atoms_well_off_their_sites": 1, "over_the_lowest_form_eV": {"r²SCAN": 0.0}}], "main_hops": [{"hop": 1, "between_forms": ["A", "A"], "atoms_that_move_A": [["Ru", 1.73], ["Ti", 0.83], ["Ti", 0.82]], "Ru_at_the_top": {"neighbours_A": {"N": [1.91, 1.91], "Ti": [1.98]}, "next_atom_beyond_those_A": 2.27, "Voronoi_volume_A3": 9.3, "Bader_charge_e": -0.0}, "top_over_its_two_ends_eV": {"r²SCAN": [0.67, 0.67]}, "top_over_the_lowest_form_eV": {"r²SCAN": 0.67}}], "lowest_route_in_any_direction": {"hops_in_a_repeat": 2, "repeat_A": 3.0, "highest_hop": 1, "migration_barrier_eV": {"r²SCAN": 0.67, "PBEsol": 0.71, "RPBE": 0.68}}}], "at_the_boundary": [{"defect": "Ru as an interstitial", "searched": {"PET-MAD": {"starts": 86, "forms": 50, "paths": 263}, "r²SCAN": {"forms": 11, "paths": 10, "further_tops_looked_at": 34}}, "forms": [{"form": "A", "Ru": {"height_A": 0.67, "neighbours_A": {"N": [2.03, 2.04]}, "next_atom_beyond_those_A": 2.65, "Voronoi_volume_A3": 19.8, "Bader_charge_e": -0.62}, "over_the_lowest_form_eV": {"r²SCAN": 0.0}}, {"form": "B", "Ru": {"height_A": 0.0, "neighbours_A": {"N": [2.2, 2.21, 2.65, 2.65], "Ti": [2.42, 2.43, 2.65, 2.66]}, "next_atom_beyond_those_A": 3.56, "Voronoi_volume_A3": 17.8, "Bader_charge_e": -0.32}, "over_the_lowest_form_eV": {"r²SCAN": 0.55}}, {"form": "C", "Ru": {"height_A": 0.0, "neighbours_A": {"N": [2.21, 2.21], "Ti": [2.38, 2.38]}, "next_atom_beyond_those_A": 3.08, "Voronoi_volume_A3": 20.4, "Bader_charge_e": -0.39}, "over_the_lowest_form_eV": {"r²SCAN": 0.62}}, {"form": "D", "Ru": {"height_A": 0.04, "neighbours_A": {"N": [2.11], "Ti": [2.14]}, "next_atom_beyond_those_A": 2.57, "Voronoi_volume_A3": 21.1, "Bader_charge_e": -0.43}, "over_the_lowest_form_eV": {"r²SCAN": 0.77}}, {"form": "E", "Ru": {"height_A": 0.59, "neighbours_A": {"N": [2.05, 2.09], "Ti": [2.26]}, "next_atom_beyond_those_A": 2.66, "Voronoi_volume_A3": 17.3, "Bader_charge_e": -0.78}, "atoms_between_sites": ["Ru", "Ti"], "host_atoms_well_off_their_sites": 1, "over_the_lowest_form_eV": {"r²SCAN": 1.13}}, {"form": "F", "Ru": {"height_A": 1.06, "neighbours_A": {"N": [2.02, 2.06, 2.17, 2.17, 2.41], "Ti": [2.47]}, "next_atom_beyond_those_A": 2.8, "Voronoi_volume_A3": 10.9, "Bader_charge_e": 0.37}, "antisites": ["Ru on Ti"], "atoms_between_sites": ["Ti"], "host_atoms_well_off_their_sites": 1, "over_the_lowest_form_eV": {"r²SCAN": 2.06}}, {"form": "G", "Ru": {"height_A": 0.68, "neighbours_A": {"N": [1.95, 2.21, 2.37, 2.58], "Ti": [2.2, 2.28, 2.39]}, "next_atom_beyond_those_A": 2.68, "Voronoi_volume_A3": 10.8, "Bader_charge_e": -0.38, "moment_muB": 0.03}, "atoms_between_sites": ["N", "Ru"], "host_atoms_well_off_their_sites": 1, "over_the_lowest_form_eV": {"r²SCAN": 5.47}}], "main_hops": [{"hop": 1, "between_forms": ["D", "C"], "atoms_that_move_A": [["Ru", 1.21]], "Ru_at_the_top": {"height_A": 0.04, "neighbours_A": {"N": [2.11], "Ti": [2.14]}, "next_atom_beyond_those_A": 2.57, "Voronoi_volume_A3": 21.1, "Bader_charge_e": -0.43}, "top": "Its higher end, as no barrier was found between the two.", "top_over_its_two_ends_eV": {"r²SCAN": [0.0, 0.15]}, "top_over_the_lowest_form_eV": {"r²SCAN": 0.77}}, {"hop": 2, "between_forms": ["E", "A"], "atoms_that_move_A": [["Ti", 2.34]], "Ti_at_the_top": {"height_A": 0.61, "neighbours_A": {"N": [1.98, 2.11], "Ru": [2.18]}, "next_atom_beyond_those_A": 2.79, "Voronoi_volume_A3": 18.7, "Bader_charge_e": 1.05, "moment_muB": 0.15}, "top_over_its_two_ends_eV": {"r²SCAN": [2.88, 4.02]}, "top_over_the_lowest_form_eV": {"r²SCAN": 4.02}}, {"hop": 3, "between_forms": ["F", "E"], "atoms_that_move_A": [["Ru", 2.73]], "Ru_at_the_top": {"height_A": 0.96, "neighbours_A": {"N": [2.04, 2.17, 2.18, 2.58], "Ti": [2.18, 2.34, 2.6, 2.66]}, "next_atom_beyond_those_A": 3.08, "Voronoi_volume_A3": 12.5, "Bader_charge_e": -0.04, "moment_muB": -0.02}, "top_over_its_two_ends_eV": {"r²SCAN": [1.96, 2.88]}, "top_over_the_lowest_form_eV": {"r²SCAN": 4.02}}, {"hop": 4, "between_forms": ["F", "G"], "atoms_that_move_A": [["Ti", 2.15], ["Ru", 1.89], ["N", 1.32]], "Ru_at_the_top": {"height_A": 0.88, "neighbours_A": {"N": [1.97, 2.2, 2.21], "Ti": [2.29, 2.4, 2.48, 2.6]}, "next_atom_beyond_those_A": 2.67, "Voronoi_volume_A3": 10.8, "Bader_charge_e": -0.24, "moment_muB": -0.01}, "top_over_its_two_ends_eV": {"r²SCAN": [3.65, 0.24]}, "top_over_the_lowest_form_eV": {"r²SCAN": 5.71}}, {"hop": 5, "between_forms": ["G", "B"], "atoms_that_move_A": [["Ru", 4.39], ["N", 1.46]], "Ru_at_the_top": {"height_A": 0.75, "neighbours_A": {"N": [2.08], "Ti": [2.21, 2.32, 2.35, 2.4, 2.47]}, "next_atom_beyond_those_A": 2.76, "Voronoi_volume_A3": 12.1, "Bader_charge_e": -0.95}, "top_over_its_two_ends_eV": {"r²SCAN": [0.6, 5.51]}, "top_over_the_lowest_form_eV": {"r²SCAN": 6.06}}], "lowest_route_along_[001]": {"hops_in_a_repeat": 4, "repeat_A": {"[001]": 4.23, "[1-50]": 0.0}, "highest_hop": 1, "migration_barrier_eV": {"r²SCAN": 0.77, "PBEsol": 0.89, "RPBE": 0.81}}, "lowest_route_along_[1-50]": {"hops_in_a_repeat": 6, "repeat_A": {"[001]": 0.0, "[1-50]": 10.79}, "highest_hop": 5, "migration_barrier_eV": {"r²SCAN": 6.06, "PBEsol": 6.29, "RPBE": 5.3}}}], "result": {"in the perfect crystal": {"migration_barrier_eV": {"r²SCAN": 0.67, "PBEsol": 0.71, "RPBE": 0.68}}, "along [001]": {"migration_barrier_eV": {"r²SCAN": 0.77, "PBEsol": 0.89, "RPBE": 0.81}}, "along [1-50]": {"migration_barrier_eV": {"r²SCAN": 6.06, "PBEsol": 6.29, "RPBE": 5.3}}, "segregation_energy_eV_negative_if_bound": {"r²SCAN": -8.36, "PBEsol": -8.32, "RPBE": -7.34}, "easiest_top_over_the_lowest_state_in_the_perfect_crystal_eV": {"r²SCAN": -7.59, "PBEsol": -7.42, "RPBE": -6.53}, "easiest_direction_less_the_perfect_crystal_eV": {"r²SCAN": 0.1, "PBEsol": 0.18, "RPBE": 0.13}, "agreement": "The methods agree on the sign. In r²SCAN, PBEsol and RPBE the migration barrier is higher along the boundary. They span 0.08 eV, or 44% of the largest.", "with_the_segregation_energy_counted": {"about": "That difference plus the segregation energy is the change in the activation energy of the flux that this defect carries, while it's dilute and in equilibrium with the perfect crystal. A strongly bound one soon fills its sites, and then gains less. Another defect may carry more.", "easiest_direction_less_the_perfect_crystal_eV": {"r²SCAN": -8.26, "PBEsol": -8.13, "RPBE": -7.21}, "agreement": "The methods agree on the sign. In r²SCAN, PBEsol and RPBE that flux has a lower activation energy along the boundary. They span 1.05 eV, or 13% of the largest."}, "log10_rates": {"about": "The common logarithm of (kT/h) exp(−E/kT), per second, with that migration barrier as E. The prefactor is assumed, and entropies and correlation are left out, so it may be off by a few powers of ten. It's for a defect that is already there.", "at_100_C": {"easiest direction": {"r²SCAN": 2.5, "PBEsol": 0.9, "RPBE": 2.0, "spread": 1.6}, "perfect crystal": {"r²SCAN": 3.8, "PBEsol": 3.3, "RPBE": 3.7, "spread": 0.5}}, "at_400_C": {"easiest direction": {"r²SCAN": 7.4, "PBEsol": 6.5, "RPBE": 7.1, "spread": 0.9}, "perfect crystal": {"r²SCAN": 8.1, "PBEsol": 7.8, "RPBE": 8.1, "spread": 0.3}}}}, "structures": {"of": "Ru as an interstitial, at the boundary, relaxed in r²SCAN", "cell_A": [[8.4644, 0.0, 0.0], [4.2322, 10.79, 0.0], [0.0, 0.0, 26.5496]], "boundary_at_z_A": 13.27, "symbols": "N Ti N Ti N Ti Ti N Ti N Ti N N Ti N Ti N Ti Ti N Ti N Ti N N Ti N Ti Ti N N Ti N Ti N Ti N Ti Ti N Ti N Ti N Ti N N Ti N Ti N Ti N Ti N Ti Ti N Ti N Ti N Ti N N Ti Ti N Ti N Ti N Ti N Ti N N Ti N Ti N Ti N Ti N Ti Ti N N Ti N Ti N Ti N Ti Ti N Ti N Ti N Ti N N Ti N Ti N Ti N Ti N Ti Ti N Ti N Ti N Ti N N Ti Ti N Ti N N Ti N Ti Ti N N Ti N Ti N Ti N Ti Ti N Ti N Ti N Ti N N Ti N Ti N Ti N Ti N Ti Ti N Ti N Ti N Ti N N Ti Ti N Ti N Ti N Ti N Ti N N Ti N Ti N Ti N Ti N Ti Ti N N Ti N Ti N Ti N Ti Ti N Ti N Ti N Ti N N Ti N Ti N Ti N Ti N Ti Ti N Ti N Ti N Ti N N Ti Ti N Ti N Ru", "lowest_form_A": [[1.06, 7.42, 0.96], [3.17, 7.29, 0.97], [3.17, 5.31, 1.12], [1.06, 5.28, 1.25], [1.06, 3.24, 1.57], [3.17, 3.27, 1.74], [1.06, 3.27, 24.81], [3.17, 3.24, 24.98], [3.17, 5.28, 25.3], [1.06, 5.31, 25.43], [1.06, 7.29, 25.58], [3.17, 7.42, 25.59], [5.29, 7.42, 0.96], [7.41, 7.29, 0.97], [7.41, 5.31, 1.12], [5.29, 5.28, 1.25], [5.29, 3.24, 1.57], [7.41, 3.27, 1.74], [5.29, 3.27, 24.81], [7.41, 3.24, 24.98], [7.41, 5.28, 25.3], [5.29, 5.31, 25.43], [5.29, 7.29, 25.58], [7.41, 7.42, 25.59], [3.18, 1.23, 2.02], [1.06, 1.26, 2.19], [1.06, 10.01, 2.5], [3.18, 10.06, 2.62], [1.06, 7.97, 2.87], [3.17, 7.92, 2.92], [1.06, 5.8, 3.29], [3.17, 5.81, 3.34], [3.17, 3.73, 3.7], [1.06, 3.75, 3.74], [1.06, 1.66, 4.14], [3.17, 1.68, 4.17], [3.17, 10.39, 4.58], [1.06, 10.38, 4.62], [3.18, 8.3, 4.96], [1.06, 8.32, 5.0], [1.06, 6.24, 5.37], [3.18, 6.24, 5.42], [3.17, 4.16, 5.78], [1.06, 4.17, 5.82], [1.06, 2.1, 6.2], [3.17, 2.09, 6.24], [1.06, 0.02, 6.65], [3.18, 0.01, 6.61], [3.18, 8.72, 7.05], [1.06, 8.73, 7.1], [1.06, 6.65, 7.47], [3.18, 6.67, 7.52], [3.17, 4.58, 7.88], [1.06, 4.59, 7.91], [1.06, 2.5, 8.28], [3.18, 2.5, 8.33], [1.1, 0.43, 8.68], [3.18, 0.43, 8.74], [3.17, 9.14, 9.12], [1.06, 9.16, 9.16], [1.05, 7.08, 9.55], [3.18, 7.09, 9.6], [3.18, 5.03, 9.96], [1.06, 5.02, 9.99], [3.17, 2.89, 10.33], [1.04, 2.84, 10.38], [3.18, 0.78, 10.88], [1.04, 0.82, 10.77], [1.06, 9.57, 11.12], [3.18, 9.6, 11.28], [3.18, 7.55, 11.55], [1.06, 7.57, 11.72], [1.09, 5.53, 12.07], [3.18, 5.51, 12.18], [3.18, 3.42, 12.26], [1.04, 3.42, 12.28], [3.18, 3.4, 14.23], [1.04, 3.4, 14.22], [1.06, 5.43, 14.39], [3.17, 5.49, 14.45], [3.18, 7.5, 14.83], [1.06, 7.49, 15.0], [1.07, 9.52, 15.3], [3.18, 9.5, 15.46], [3.17, 0.73, 15.87], [1.05, 0.71, 15.78], [3.18, 2.84, 16.16], [1.06, 2.86, 16.2], [3.18, 4.97, 16.56], [1.06, 4.97, 16.59], [1.06, 7.05, 16.96], [3.18, 7.02, 17.01], [3.18, 9.11, 17.4], [1.05, 9.1, 17.43], [1.06, 0.39, 17.82], [3.18, 0.4, 17.84], [1.05, 2.47, 18.23], [3.17, 2.48, 18.27], [3.17, 4.56, 18.66], [1.06, 4.55, 18.67], [1.06, 6.63, 19.04], [3.17, 6.62, 19.08], [3.17, 8.69, 19.45], [1.06, 8.69, 19.5], [3.17, -0.01, 19.89], [1.06, -0.02, 19.92], [1.06, 2.07, 20.31], [3.17, 2.07, 20.36], [3.17, 4.14, 20.73], [1.06, 4.14, 20.77], [1.06, 6.22, 21.14], [3.17, 6.21, 21.18], [3.18, 8.3, 21.55], [1.06, 8.28, 21.58], [3.17, 10.36, 21.93], [1.06, 10.37, 21.97], [1.06, 1.67, 22.37], [3.17, 1.65, 22.41], [3.17, 3.73, 22.81], [1.06, 3.72, 22.85], [1.06, 5.8, 23.22], [3.17, 5.79, 23.26], [1.06, 7.91, 23.62], [3.17, 7.96, 23.68], [1.06, 10.05, 23.93], [3.18, 10.0, 24.05], [3.17, 1.25, 24.35], [1.06, 1.22, 24.52], [7.41, 1.23, 2.02], [5.29, 1.26, 2.19], [5.29, 10.01, 2.5], [7.41, 10.06, 2.62], [5.29, 7.97, 2.87], [7.41, 7.92, 2.92], [5.29, 5.81, 3.29], [7.41, 5.81, 3.34], [7.41, 3.73, 3.7], [5.29, 3.75, 3.74], [5.29, 1.66, 4.14], [7.41, 1.68, 4.17], [7.41, 10.39, 4.57], [5.29, 10.38, 4.62], [7.41, 8.3, 4.96], [5.29, 8.32, 5.0], [5.29, 6.24, 5.36], [7.41, 6.24, 5.41], [7.41, 4.16, 5.78], [5.29, 4.17, 5.82], [5.29, 2.09, 6.2], [7.41, 2.1, 6.23], [5.29, 0.02, 6.65], [7.41, 0.01, 6.64], [7.41, 8.73, 7.06], [5.29, 8.73, 7.1], [5.29, 6.65, 7.47], [7.41, 6.66, 7.52], [7.41, 4.58, 7.87], [5.28, 4.59, 7.91], [5.29, 2.5, 8.28], [7.41, 2.51, 8.32], [5.25, 0.43, 8.68], [7.41, 0.43, 8.71], [7.41, 9.16, 9.12], [5.29, 9.16, 9.16], [5.3, 7.08, 9.55], [7.41, 7.1, 9.59], [7.41, 5.03, 9.94], [5.29, 5.02, 9.99], [7.41, 2.89, 10.35], [5.31, 2.84, 10.38], [7.41, 0.74, 10.66], [5.3, 0.82, 10.77], [5.29, 9.57, 11.12], [7.41, 9.57, 11.25], [7.41, 7.54, 11.56], [5.29, 7.57, 11.72], [5.26, 5.53, 12.07], [7.41, 5.49, 12.16], [7.41, 3.52, 12.29], [5.31, 3.42, 12.28], [7.41, 3.32, 14.21], [5.3, 3.4, 14.22], [5.29, 5.43, 14.39], [7.41, 5.49, 14.5], [7.41, 7.52, 14.82], [5.29, 7.49, 15.0], [5.28, 9.52, 15.3], [7.41, 9.49, 15.38], [7.41, 0.76, 15.76], [5.3, 0.71, 15.78], [7.41, 2.81, 16.14], [5.29, 2.86, 16.21], [7.41, 4.97, 16.54], [5.29, 4.97, 16.59], [5.29, 7.05, 16.96], [7.41, 7.02, 17.01], [7.41, 9.11, 17.38], [5.3, 9.1, 17.43], [5.29, 0.39, 17.82], [7.41, 0.4, 17.87], [5.29, 2.47, 18.23], [7.41, 2.47, 18.26], [7.41, 4.56, 18.63], [5.29, 4.55, 18.67], [5.29, 6.63, 19.04], [7.41, 6.62, 19.08], [7.41, 8.69, 19.48], [5.29, 8.69, 19.5], [7.41, -0.01, 19.9], [5.29, -0.02, 19.92], [5.29, 2.07, 20.31], [7.41, 2.07, 20.35], [7.41, 4.14, 20.73], [5.29, 4.14, 20.77], [5.29, 6.22, 21.14], [7.41, 6.21, 21.18], [7.41, 8.3, 21.55], [5.29, 8.28, 21.58], [7.41, 10.36, 21.93], [5.29, 10.37, 21.97], [5.29, 1.67, 22.37], [7.41, 1.65, 22.41], [7.41, 3.73, 22.81], [5.29, 3.72, 22.85], [5.29, 5.8, 23.22], [7.41, 5.79, 23.26], [5.29, 7.91, 23.62], [7.41, 7.97, 23.67], [5.29, 10.05, 23.93], [7.41, 10.0, 24.05], [7.41, 1.25, 24.36], [5.29, 1.22, 24.52], [-1.06, 12.16, 13.95]], "top_of_the_easiest_route_A": [[1.06, 7.42, 0.96], [3.17, 7.29, 0.97], [3.17, 5.31, 1.12], [1.06, 5.28, 1.25], [1.06, 3.24, 1.57], [3.17, 3.27, 1.74], [1.06, 3.27, 24.81], [3.17, 3.24, 24.98], [3.17, 5.28, 25.3], [1.06, 5.31, 25.43], [1.06, 7.29, 25.58], [3.17, 7.42, 25.59], [5.29, 7.42, 0.96], [7.41, 7.29, 0.97], [7.41, 5.31, 1.12], [5.29, 5.28, 1.25], [5.29, 3.24, 1.57], [7.41, 3.27, 1.74], [5.29, 3.27, 24.81], [7.41, 3.24, 24.98], [7.41, 5.28, 25.3], [5.29, 5.31, 25.43], [5.29, 7.29, 25.58], [7.41, 7.42, 25.59], [3.17, 1.23, 2.03], [1.06, 1.26, 2.2], [1.06, 10.01, 2.51], [3.18, 10.07, 2.62], [1.06, 7.98, 2.88], [3.17, 7.93, 2.93], [1.06, 5.81, 3.29], [3.17, 5.82, 3.35], [3.17, 3.74, 3.7], [1.06, 3.76, 3.74], [1.06, 1.67, 4.14], [3.17, 1.69, 4.18], [3.17, 10.4, 4.59], [1.06, 10.38, 4.62], [3.18, 8.31, 4.97], [1.06, 8.33, 5.01], [1.06, 6.25, 5.37], [3.18, 6.25, 5.42], [3.17, 4.17, 5.78], [1.06, 4.18, 5.82], [1.06, 2.11, 6.2], [3.17, 2.11, 6.23], [1.06, 0.03, 6.65], [3.17, 0.02, 6.65], [3.17, 8.74, 7.07], [1.07, 8.74, 7.11], [1.06, 6.67, 7.48], [3.18, 6.68, 7.52], [3.17, 4.6, 7.87], [1.06, 4.61, 7.92], [1.06, 2.52, 8.28], [3.17, 2.53, 8.31], [1.07, 0.44, 8.69], [3.17, 0.44, 8.72], [3.17, 9.15, 9.14], [1.05, 9.18, 9.2], [1.05, 7.11, 9.58], [3.18, 7.1, 9.61], [3.18, 5.02, 9.96], [1.06, 5.04, 10.0], [3.17, 2.92, 10.33], [1.05, 2.86, 10.39], [3.17, 0.84, 10.7], [1.04, 0.85, 10.75], [1.08, 9.61, 11.19], [3.17, 9.62, 11.31], [3.17, 7.55, 11.57], [1.06, 7.58, 11.74], [1.07, 5.53, 12.05], [3.18, 5.48, 12.16], [3.18, 3.47, 12.3], [1.05, 3.4, 12.29], [3.17, 3.35, 14.23], [1.06, 3.44, 14.22], [1.06, 5.43, 14.39], [3.17, 5.48, 14.5], [3.18, 7.51, 14.84], [1.07, 7.47, 15.0], [1.09, 9.49, 15.33], [3.17, 9.48, 15.46], [3.17, 0.77, 15.66], [1.06, 0.68, 15.81], [3.18, 2.84, 16.14], [1.06, 2.83, 16.18], [3.17, 4.96, 16.55], [1.04, 4.95, 16.59], [1.06, 7.03, 16.96], [3.18, 7.01, 17.0], [3.18, 9.09, 17.39], [1.0, 9.08, 17.43], [1.06, 0.37, 17.8], [3.18, 0.34, 17.82], [1.06, 2.46, 18.2], [3.17, 2.44, 18.24], [3.17, 4.54, 18.62], [1.06, 4.53, 18.67], [1.06, 6.62, 19.03], [3.17, 6.6, 19.08], [3.17, 8.68, 19.46], [1.06, 8.68, 19.49], [3.17, -0.03, 19.87], [1.06, -0.03, 19.88], [1.06, 2.06, 20.3], [3.17, 2.05, 20.33], [3.17, 4.13, 20.72], [1.06, 4.12, 20.76], [1.06, 6.2, 21.13], [3.17, 6.2, 21.18], [3.18, 8.28, 21.55], [1.06, 8.27, 21.57], [3.17, 10.35, 21.93], [1.06, 10.36, 21.96], [1.06, 1.66, 22.37], [3.17, 1.64, 22.4], [3.17, 3.72, 22.81], [1.06, 3.71, 22.85], [1.06, 5.78, 23.21], [3.17, 5.78, 23.26], [1.06, 7.91, 23.62], [3.17, 7.96, 23.67], [1.06, 10.05, 23.92], [3.18, 9.99, 24.04], [3.17, 1.25, 24.35], [1.06, 1.22, 24.52], [7.41, 1.23, 2.03], [5.29, 1.26, 2.2], [5.29, 10.01, 2.51], [7.41, 10.07, 2.63], [5.29, 7.98, 2.88], [7.41, 7.93, 2.93], [5.29, 5.81, 3.29], [7.41, 5.82, 3.34], [7.41, 3.74, 3.7], [5.29, 3.76, 3.74], [5.29, 1.67, 4.14], [7.41, 1.69, 4.18], [7.41, 10.4, 4.59], [5.29, 10.38, 4.62], [7.41, 8.31, 4.97], [5.29, 8.33, 5.01], [5.29, 6.25, 5.37], [7.41, 6.25, 5.42], [7.41, 4.18, 5.78], [5.29, 4.18, 5.82], [5.29, 2.11, 6.2], [7.41, 2.11, 6.23], [5.29, 0.03, 6.65], [7.41, 0.02, 6.65], [7.41, 8.74, 7.09], [5.28, 8.74, 7.11], [5.29, 6.67, 7.48], [7.41, 6.68, 7.54], [7.41, 4.6, 7.88], [5.29, 4.61, 7.92], [5.29, 2.52, 8.28], [7.41, 2.53, 8.31], [5.28, 0.44, 8.69], [7.41, 0.44, 8.71], [7.41, 9.16, 9.17], [5.3, 9.18, 9.2], [5.3, 7.11, 9.58], [7.41, 7.12, 9.63], [7.41, 5.04, 9.95], [5.29, 5.04, 10.0], [7.41, 2.92, 10.34], [5.3, 2.86, 10.39], [7.41, 0.78, 10.67], [5.31, 0.85, 10.75], [5.27, 9.61, 11.19], [7.41, 9.65, 11.4], [7.41, 7.54, 11.61], [5.28, 7.58, 11.74], [5.28, 5.53, 12.05], [7.41, 5.5, 12.17], [7.41, 3.52, 12.29], [5.3, 3.4, 12.29], [7.41, 3.33, 14.21], [5.29, 3.45, 14.22], [5.29, 5.43, 14.39], [7.41, 5.46, 14.51], [7.41, 7.47, 14.84], [5.27, 7.47, 15.0], [5.26, 9.49, 15.33], [7.41, 9.53, 15.02], [7.41, 0.74, 15.72], [5.29, 0.68, 15.81], [7.41, 2.77, 16.12], [5.29, 2.83, 16.18], [7.41, 4.96, 16.55], [5.3, 4.95, 16.59], [5.29, 7.03, 16.96], [7.4, 7.05, 17.0], [7.41, 9.09, 17.39], [5.34, 9.08, 17.43], [5.29, 0.37, 17.8], [7.4, 0.38, 17.85], [5.28, 2.45, 18.2], [7.41, 2.45, 18.24], [7.41, 4.53, 18.62], [5.29, 4.53, 18.67], [5.29, 6.62, 19.03], [7.41, 6.6, 19.08], [7.41, 8.67, 19.51], [5.29, 8.68, 19.49], [7.41, -0.03, 19.89], [5.29, -0.03, 19.88], [5.29, 2.06, 20.3], [7.41, 2.05, 20.33], [7.41, 4.13, 20.72], [5.29, 4.12, 20.76], [5.29, 6.2, 21.13], [7.41, 6.2, 21.18], [7.41, 8.28, 21.56], [5.29, 8.27, 21.57], [7.41, 10.35, 21.92], [5.29, 10.36, 21.96], [5.29, 1.66, 22.37], [7.41, 1.64, 22.4], [7.41, 3.72, 22.81], [5.29, 3.71, 22.85], [5.29, 5.78, 23.21], [7.41, 5.78, 23.26], [5.29, 7.91, 23.62], [7.41, 7.96, 23.66], [5.29, 10.05, 23.92], [7.41, 9.99, 24.04], [7.41, 1.25, 24.35], [5.29, 1.22, 24.52], [7.4, 10.7, 13.23]]}, "notes_on_the_results": {"doubts": ["For Ru as an interstitial, at the boundary: its route along [1-50] passes a form with an atom on another element's site, and such routes weren't sought systematically.", "For Ru as an interstitial, in the perfect crystal: its lowest form also has Ti of the clean cell over 0.7 Å from any site, as when the guest pushes an atom aside or takes its place."]}, "run_times": ["search for forms and paths on the learned potential PET-MAD (233 atoms): 8,305 s on 16 vCPUs (AMD EPYC).", "r²SCAN relaxations of forms, paths and saddles in the DFT code, 13 runs (233 atoms): 25 to 220 s each on one H100.", "force constants on the learned potential PET-MAD, from which DFT's optimiser starts, 9 runs (233 atoms): 65 to 438 s each on 8 vCPUs (AMD EPYC, Intel Xeon).", "search for forms and paths on the learned potential PET-MAD, 13 runs (129 to 233 atoms): 2 to 5,773 s each on 8 vCPUs (AMD EPYC, Intel Xeon).", "r²SCAN single point, with a search for lower electronic states, in the DFT code, 16 runs (129 to 433 atoms): 31 to 155 s each on one H100.", "PBEsol stresses of the perfect crystal, for its lattice, in the DFT code (2 atoms): 5 s on 16 vCPUs (AMD EPYC).", "PBEsol single point, with a search for lower electronic states, in the DFT code, 6 runs (129 to 233 atoms): 20 to 43 s each on one H100.", "RPBE stresses of the perfect crystal, for its lattice, in the DFT code (2 atoms): 5 s on 16 vCPUs (AMD EPYC).", "RPBE single point, with a search for lower electronic states, in the DFT code, 6 runs (129 to 233 atoms): 20 to 50 s each on one H100.", "r²SCAN single point, with a search for lower electronic states, in the DFT code (232 atoms): 71 s on one H200.", "r²SCAN relaxations of forms, paths and saddles in the DFT code, 4 runs (129 atoms): 473 to 2,273 s each on 8 vCPUs (AMD EPYC 9755).", "r²SCAN single point, with a search for lower electronic states, in the DFT code (128 atoms): 316 s on 16 vCPUs (AMD EPYC).", "PBEsol single point, with a search for lower electronic states, in the DFT code (128 atoms): 151 s on 16 vCPUs (AMD EPYC).", "RPBE single point, with a search for lower electronic states, in the DFT code (128 atoms): 141 s on 16 vCPUs (AMD EPYC).", "r²SCAN relaxation (129 atoms): 266 s on 8 vCPUs (AMD EPYC 9755).", "r²SCAN relaxation (433 atoms): 30 s on one H100."]}